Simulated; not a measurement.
{"formula": "KAgP2O6", "space_group": "P2_1/c", "property": "band gap", "method": {"name": "HSE06, without phonons or spin–orbit coupling, but for the values that name the coupling", "program": "dft", "known_error": "In our tests on crystals other than halides to which it gave 4 to 6 eV, HSE06 missed 14 measured band gaps by 0.4 eV on average, nearly always too narrow, and 28 edges of absorption by as much, either way."}, "values": {"band_gap_eV": 4.78, "gap_type": "direct", "valence_top_at": "Γ", "conduction_bottom_at": "Γ", "least_direct_gap_eV": 4.78, "band_gap_with_spin_orbit_eV": 4.73}, "structure": {"cell": {"a": 6.007, "b": 13.156, "c": 7.502, "beta": 94.71}, "sites": [["K", "4e", 0.2047, 0.1715, 0.2689], ["Ag", "4e", 0.311, 0.0264, 0.6925], ["P", "4e", 0.187, 0.6313, 0.8505], ["P", "4e", 0.3498, 0.674, 0.4953], ["O", "4e", 0.0393, 0.1518, 0.5898], ["O", "4e", 0.177, 0.6718, 0.6478], ["O", "4e", 0.2369, 0.6245, 0.3339], ["O", "4e", 0.2849, 0.527, 0.8631], ["O", "4e", 0.3675, 0.7051, 0.9559], ["O", "4e", 0.4206, 0.1449, 0.9341]], "relaxed_in": "r²SCAN", "starting_structure": "a measured one from the Crystallography Open Database"}, "ground_state": {"method": "r²SCAN", "program": "dft", "energy_above_hull_meV_per_atom": 0, "band_gap_eV": 3.4, "magnetic_order": "none"}, "notes_on_the_results": {"notes": ["The gap with spin–orbit coupling is HSE06's, less the 0.05 eV that the coupling takes from the gap in r²SCAN on this structure."]}, "run_times": {"this_property": ["HSE06 single point with band energies (40 atoms, 12 k-points, bands at 6 k-points): 37 s on 16 vCPUs (AMD EPYC).", "r²SCAN+SOC single point with band energies (40 atoms, 18 k-points, with a search for the band edges over many further k-points): 44 s on 16 vCPUs (AMD EPYC).", "Together these used 22 vCPU-minutes.", "Of these, the runs added for a study of the band edges with spin–orbit coupling (methods run: r²SCAN+SOC) used 12 vCPU-minutes.", "A calculation may also rest on runs that weren't added for it."]}}